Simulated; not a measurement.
{"formula": "MnFe(PO4)2", "space_group": "Pmc2_1", "property": "infrared spectrum", "method": {"name": "r²SCAN+U (U = 1.7 eV on Mn and 2.5 eV on Fe), from the harmonic vibrations at Γ and the Born charges, with those charges from Berry phases, and with the electronic permittivity in HSE06", "program": "dft", "known_error": "In our tests of r²SCAN on 200 measured infrared and Raman lines of 41 crystals, half of the frequencies were within 1.6% and nine in ten within 7%, soft ones worst, but no intensity was compared with a measurement; none of those tests was on a magnet."}, "notes": ["In our tests HSE06's electronic permittivity was 5% below the measured one in MnO, and 7 to 25% below PBEsol+U's in four oxides.", "By symmetry, the optical modes are 14A2, seen in Raman spectra alone; and 21A1 + 13B1 + 21B2, seen in both Raman and infrared spectra.", "Only a few kinds of bond are examined in naming a mode's motion, so it may also stretch others.", "The lines are at their harmonic, transverse frequencies. Stability away from Γ wasn't calculated. Intensities are areas, averaged over directions and for a mole of the formula as it's written. A relative one has the largest as 100, and is null where symmetry forbids the line. Brackets give the direction of the field that is absorbed. Only the main shares of the kinetic energy are given.", "The remaining notes are on the crystal's structure and ground state.", "In our tests on oxides, the gap in r²SCAN with a U missed measured ones by 0.5 eV on average, and was about as often too wide as too narrow.", "r²SCAN+U can choose the wrong magnetic order, or give one to a crystal that really has none."], "caution": "Some of these results are doubtful; see the notes after them.", "values": {"infrared_active_lines": 55, "strongest_line_cm-1": 896, "its_intensity_km_per_mol": 1802, "total_intensity_km_per_mol": 11964, "highest_polar_longitudinal_frequency_cm-1": 1227, "lines": [{"frequency_cm-1": 74, "symmetry": "A1 (∥ c)", "relative_intensity": 0, "raman_active": true, "kinetic_energy": "O 43%, Fe 20%, P 18%"}, {"frequency_cm-1": 87, "symmetry": "A2", "relative_intensity": null, "raman_active": true, "kinetic_energy": "O 54%, Fe 30%, P 16%"}, {"frequency_cm-1": 119, "symmetry": "A2", "relative_intensity": null, "raman_active": true, "kinetic_energy": "O 42%, Mn 34%, P 20%"}, {"frequency_cm-1": 121, "symmetry": "B1 (∥ a)", "relative_intensity": 4, "raman_active": true, "kinetic_energy": "O 70%", "motion": "turns PO₄ groups"}, {"frequency_cm-1": 146, "symmetry": "B2 (∥ b)", "relative_intensity": 2, "raman_active": true, "kinetic_energy": "O 33%, Mn 29%, P 20%"}, {"frequency_cm-1": 155, "symmetry": "A2", "relative_intensity": null, "raman_active": true, "kinetic_energy": "O 78%", "motion": "turns PO₄ groups"}, {"frequency_cm-1": 159, "symmetry": "A1 (∥ c)", "relative_intensity": 0, "raman_active": true, "kinetic_energy": "Mn 36%, O 29%, P 19%"}, {"frequency_cm-1": 172, "symmetry": "B1 (∥ a)", "relative_intensity": 1, "raman_active": true, "kinetic_energy": "O 68%, Fe 19%", "motion": "turns PO₄ groups"}, {"frequency_cm-1": 177, "symmetry": "B2 (∥ b)", "relative_intensity": 4, "raman_active": true, "kinetic_energy": "O 41%, Fe 32%, Mn 21%"}, {"frequency_cm-1": 186, "symmetry": "A1 (∥ c)", "relative_intensity": 0, "raman_active": true, "kinetic_energy": "O 47%, P 30%, Fe 15%", "motion": "shifts PO₄ groups"}, {"frequency_cm-1": 193, "symmetry": "A2", "relative_intensity": null, "raman_active": true, "kinetic_energy": "O 82%", "motion": "turns PO₄ groups"}, {"frequency_cm-1": 198, "symmetry": "B2 (∥ b)", "relative_intensity": 0, "raman_active": true, "kinetic_energy": "O 43%, Mn 38%"}, {"frequency_cm-1": 223, "symmetry": "A1 (∥ c)", "relative_intensity": 3, "raman_active": true, "kinetic_energy": "Mn 48%, O 35%"}, {"frequency_cm-1": 224, "symmetry": "B2 (∥ b)", "relative_intensity": 5, "raman_active": true, "kinetic_energy": "O 55%, Fe 37%"}, {"frequency_cm-1": 228, "symmetry": "B1 (∥ a)", "relative_intensity": 25, "raman_active": true, "kinetic_energy": "O 52%, Mn 35%"}, {"frequency_cm-1": 233, "symmetry": "A2", "relative_intensity": null, "raman_active": true, "kinetic_energy": "O 72%, Fe 18%"}, {"frequency_cm-1": 240, "symmetry": "B2 (∥ b)", "relative_intensity": 8, "raman_active": true, "kinetic_energy": "O 60%, Mn 23%"}, {"frequency_cm-1": 241, "symmetry": "B1 (∥ a)", "relative_intensity": 5, "raman_active": true, "kinetic_energy": "O 70%, P 16%", "motion": "shifts PO₄ groups"}, {"frequency_cm-1": 243, "symmetry": "A1 (∥ c)", "relative_intensity": 0, "raman_active": true, "kinetic_energy": "Fe 59%, O 34%"}, {"frequency_cm-1": 247, "symmetry": "B1 (∥ a)", "relative_intensity": 0, "raman_active": true, "kinetic_energy": "O 97%", "motion": "turns PO₄ groups"}, {"frequency_cm-1": 250, "symmetry": "A2", "relative_intensity": null, "raman_active": true, "kinetic_energy": "O 77%, Mn 16%", "motion": "turns PO₄ groups"}, {"frequency_cm-1": 296, "symmetry": "B1 (∥ a)", "relative_intensity": 0, "raman_active": true, "kinetic_energy": "O 57%, Mn 24%, Fe 19%"}, {"frequency_cm-1": 299, "symmetry": "A2", "relative_intensity": null, "raman_active": true, "kinetic_energy": "O 67%, Mn 25%"}, {"frequency_cm-1": 301, "symmetry": "B2 (∥ b)", "relative_intensity": 0, "raman_active": true, "kinetic_energy": "O 65%, P 34%", "motion": "shifts PO₄ groups"}, {"frequency_cm-1": 308, "symmetry": "B1 (∥ a)", "relative_intensity": 13, "raman_active": true, "kinetic_energy": "O 95%", "motion": "turns PO₄ groups"}, {"frequency_cm-1": 308, "symmetry": "A1 (∥ c)", "relative_intensity": 0, "raman_active": true, "kinetic_energy": "O 66%, Fe 17%"}, {"frequency_cm-1": 309, "symmetry": "A2", "relative_intensity": null, "raman_active": true, "kinetic_energy": "O 80%"}, {"frequency_cm-1": 320, "symmetry": "A1 (∥ c)", "relative_intensity": 0, "raman_active": true, "kinetic_energy": "O 75%"}, {"frequency_cm-1": 335, "symmetry": "B2 (∥ b)", "relative_intensity": 0, "raman_active": true, "kinetic_energy": "O 46%, Fe 26%, P 20%", "motion": "shifts PO₄ groups"}, {"frequency_cm-1": 349, "symmetry": "A1 (∥ c)", "relative_intensity": 20, "raman_active": true, "kinetic_energy": "O 80%", "motion": "turns PO₄ groups"}, {"frequency_cm-1": 369, "symmetry": "A1 (∥ c)", "relative_intensity": 28, "raman_active": true, "kinetic_energy": "O 59%, Mn 20%"}, {"frequency_cm-1": 380, "symmetry": "B2 (∥ b)", "relative_intensity": 4, "raman_active": true, "kinetic_energy": "O 53%, Fe 38%"}, {"frequency_cm-1": 382, "symmetry": "B1 (∥ a)", "relative_intensity": 0, "raman_active": true, "kinetic_energy": "O 96%", "motion": "bends PO₄ groups"}, {"frequency_cm-1": 400, "symmetry": "A2", "relative_intensity": null, "raman_active": true, "kinetic_energy": "O 94%", "motion": "bends PO₄ groups"}, {"frequency_cm-1": 409, "symmetry": "A2", "relative_intensity": null, "raman_active": true, "kinetic_energy": "O 96%", "motion": "bends PO₄ groups"}, {"frequency_cm-1": 416, "symmetry": "B1 (∥ a)", "relative_intensity": 15, "raman_active": true, "kinetic_energy": "O 90%", "motion": "bends PO₄ groups"}, {"frequency_cm-1": 418, "symmetry": "B2 (∥ b)", "relative_intensity": 8, "raman_active": true, "kinetic_energy": "O 50%, Mn 39%"}, {"frequency_cm-1": 496, "symmetry": "A2", "relative_intensity": null, "raman_active": true, "kinetic_energy": "O 64%, P 29%", "motion": "bends PO₄ groups"}, {"frequency_cm-1": 497, "symmetry": "B2 (∥ b)", "relative_intensity": 3, "raman_active": true, "kinetic_energy": "O 97%", "motion": "bends PO₄ groups"}, {"frequency_cm-1": 499, "symmetry": "A1 (∥ c)", "relative_intensity": 0, "raman_active": true, "kinetic_energy": "O 90%", "motion": "bends PO₄ groups"}, {"frequency_cm-1": 501, "symmetry": "B1 (∥ a)", "relative_intensity": 20, "raman_active": true, "kinetic_energy": "O 68%, P 31%", "motion": "bends PO₄ groups"}, {"frequency_cm-1": 521, "symmetry": "B2 (∥ b)", "relative_intensity": 10, "raman_active": true, "kinetic_energy": "O 95%", "motion": "bends PO₄ groups"}, {"frequency_cm-1": 528, "symmetry": "A1 (∥ c)", "relative_intensity": 12, "raman_active": true, "kinetic_energy": "O 90%", "motion": "bends PO₄ groups"}, {"frequency_cm-1": 546, "symmetry": "B1 (∥ a)", "relative_intensity": 2, "raman_active": true, "kinetic_energy": "O 74%, P 21%", "motion": "bends PO₄ groups"}, {"frequency_cm-1": 551, "symmetry": "A2", "relative_intensity": null, "raman_active": true, "kinetic_energy": "O 75%, P 25%", "motion": "bends PO₄ groups"}, {"frequency_cm-1": 572, "symmetry": "B2 (∥ b)", "relative_intensity": 5, "raman_active": true, "kinetic_energy": "O 72%, P 23%", "motion": "bends PO₄ groups"}, {"frequency_cm-1": 580, "symmetry": "A1 (∥ c)", "relative_intensity": 0, "raman_active": true, "kinetic_energy": "O 66%, P 26%", "motion": "bends PO₄ groups"}, {"frequency_cm-1": 590, "symmetry": "A1 (∥ c)", "relative_intensity": 0, "raman_active": true, "kinetic_energy": "O 67%, P 25%", "motion": "bends PO₄ groups"}, {"frequency_cm-1": 597, "symmetry": "B2 (∥ b)", "relative_intensity": 2, "raman_active": true, "kinetic_energy": "O 70%, P 22%", "motion": "bends PO₄ groups"}, {"frequency_cm-1": 639, "symmetry": "B2 (∥ b)", "relative_intensity": 16, "raman_active": true, "kinetic_energy": "O 70%, P 26%", "motion": "bends PO₄ groups"}, {"frequency_cm-1": 650, "symmetry": "A1 (∥ c)", "relative_intensity": 1, "raman_active": true, "kinetic_energy": "O 71%, P 26%", "motion": "bends PO₄ groups"}, {"frequency_cm-1": 672, "symmetry": "A1 (∥ c)", "relative_intensity": 14, "raman_active": true, "kinetic_energy": "O 63%, P 25%", "motion": "bends PO₄ groups"}, {"frequency_cm-1": 679, "symmetry": "B2 (∥ b)", "relative_intensity": 0, "raman_active": true, "kinetic_energy": "O 68%, P 24%", "motion": "bends PO₄ groups"}, {"frequency_cm-1": 896, "symmetry": "B1 (∥ a)", "relative_intensity": 100, "raman_active": true, "kinetic_energy": "O 61%, P 39%", "motion": "stretches P–O antisymmetrically"}, {"frequency_cm-1": 899, "symmetry": "A2", "relative_intensity": null, "raman_active": true, "kinetic_energy": "O 59%, P 40%", "motion": "stretches P–O antisymmetrically"}, {"frequency_cm-1": 958, "symmetry": "A1 (∥ c)", "relative_intensity": 16, "raman_active": true, "kinetic_energy": "O 91%", "motion": "stretches P–O"}, {"frequency_cm-1": 960, "symmetry": "A2", "relative_intensity": null, "raman_active": true, "kinetic_energy": "O 60%, P 40%", "motion": "stretches P–O antisymmetrically"}, {"frequency_cm-1": 965, "symmetry": "B1 (∥ a)", "relative_intensity": 30, "raman_active": true, "kinetic_energy": "O 58%, P 41%", "motion": "stretches P–O antisymmetrically"}, {"frequency_cm-1": 966, "symmetry": "B2 (∥ b)", "relative_intensity": 2, "raman_active": true, "kinetic_energy": "O 90%", "motion": "stretches P–O"}, {"frequency_cm-1": 972, "symmetry": "A1 (∥ c)", "relative_intensity": 2, "raman_active": true, "kinetic_energy": "O 92%", "motion": "stretches P–O"}, {"frequency_cm-1": 983, "symmetry": "B2 (∥ b)", "relative_intensity": 0, "raman_active": true, "kinetic_energy": "O 91%", "motion": "stretches P–O"}, {"frequency_cm-1": 990, "symmetry": "A1 (∥ c)", "relative_intensity": 61, "raman_active": true, "kinetic_energy": "O 63%, P 37%", "motion": "stretches P–O antisymmetrically"}, {"frequency_cm-1": 1026, "symmetry": "B2 (∥ b)", "relative_intensity": 61, "raman_active": true, "kinetic_energy": "O 65%, P 35%", "motion": "stretches P–O antisymmetrically"}, {"frequency_cm-1": 1053, "symmetry": "A1 (∥ c)", "relative_intensity": 9, "raman_active": true, "kinetic_energy": "O 68%, P 32%", "motion": "stretches P–O antisymmetrically"}, {"frequency_cm-1": 1063, "symmetry": "B2 (∥ b)", "relative_intensity": 24, "raman_active": true, "kinetic_energy": "O 69%, P 31%", "motion": "stretches P–O antisymmetrically"}, {"frequency_cm-1": 1090, "symmetry": "A1 (∥ c)", "relative_intensity": 99, "raman_active": true, "kinetic_energy": "O 65%, P 35%", "motion": "stretches P–O antisymmetrically"}, {"frequency_cm-1": 1102, "symmetry": "A1 (∥ c)", "relative_intensity": 7, "raman_active": true, "kinetic_energy": "O 64%, P 36%", "motion": "stretches P–O antisymmetrically"}, {"frequency_cm-1": 1105, "symmetry": "B2 (∥ b)", "relative_intensity": 18, "raman_active": true, "kinetic_energy": "O 65%, P 35%", "motion": "stretches P–O antisymmetrically"}, {"frequency_cm-1": 1209, "symmetry": "B2 (∥ b)", "relative_intensity": 1, "raman_active": true, "kinetic_energy": "O 60%, P 40%", "motion": "stretches P–O antisymmetrically"}]}, "structure": {"cell": {"a": 5.86, "b": 4.799, "c": 9.739}, "sites": [["Mn", "2a", 0, 0.1716, 0], ["Fe", "2b", 0.5, 0.3088, 0.4406], ["P", "2a", 0, 0.3513, 0.3136], ["P", "2b", 0.5, 0.1411, 0.1249], ["O", "2a", 0, 0.0355, 0.3385], ["O", "2a", 0, 0.3977, 0.1583], ["O", "2b", 0.5, 0.0803, 0.2772], ["O", "2b", 0.5, 0.4512, 0.0986], ["O", "4c", 0.206, 0.4964, 0.3835], ["O", "4c", 0.2971, -0.0087, 0.0508]], "relaxed_in": "r²SCAN+U (U = 1.7 eV on Mn and 2.5 eV on Fe)", "starting_structure": "a calculated one from the Materials Project"}, "ground_state": {"method": "r²SCAN+U", "program": "dft", "energy_above_hull_meV_per_atom": 11, "magnetic_order": "antiferromagnetic"}, "notes_on_the_results": {"notes": ["The second strongest line, at 1090 cm⁻¹, is 99% as strong as the strongest, so a small error could make them change places.", "The Born charges, as means over directions and each element's atoms, are 3.61 for Mn, 3.74 for Fe, 4.14 for P and −1.96 for O. A line's dipole needn't follow from the mean Born charges, since their principal values run from −3.95 to −1.00 for O."]}, "run_times": {"this_property": ["r²SCAN+U finite-difference Γ-point phonons with their ground state (24 atoms, 80 k-points, spin-polarised): 29 min on 16 vCPUs (Intel Xeon).", "r²SCAN+U single point with Berry-phase polarisation, 45 runs (24 atoms, 224 k-points, spin-polarised): 44 s to 4.8 min each on 16 vCPUs (Intel Xeon), summing to 64 min.", "HSE06 single point (24 atoms, 36 k-points, spin-polarised): 6.5 min on 16 vCPUs (Intel Xeon).", "HSE06 DFPT permittivity and Born charges with their ground state (24 atoms, 36 k-points, further k-points of its own for the field's response, spin-polarised): 21 min on 32 vCPUs (Intel Xeon).", "Together these used 38 vCPU-hours."]}}